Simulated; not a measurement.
{"material": "A free film of polar orthorhombic (Pca2₁) Hf0.5Zr0.5O2 with (001) faces, 8 layers of cations thick, at its crystal's own lattice, bare", "series": ["A free film of polar orthorhombic (Pca2₁) Hf0.5Zr0.5O2 with (001) faces, at its crystal's own lattice, bare. What changes is the thickness.", "A free film of a compound in the phase polar orthorhombic (Pca2₁) with (001) faces, 8 layers of cations thick, at its crystal's own lattice, bare. What changes is the compound.", "A free film of Hf0.5Zr0.5O2 with faces that come from the fluorite cube's {100}, 8 layers of cations thick, at its crystal's own lattice, bare. What changes is the phase and its face.", "A free film of polar orthorhombic (Pca2₁) Hf0.5Zr0.5O2 with (001) faces, 8 layers of cations thick, bare. What changes is the strain.", "A free film of polar orthorhombic (Pca2₁) Hf0.5Zr0.5O2 with (001) faces, 8 layers of cations thick, at its crystal's own lattice. What changes is what cancels the polarisation's bound charge.", "A free film of polar orthorhombic (Pca2₁) Hf0.5Zr0.5O2 with (001) faces, 8 layers of cations thick, at its crystal's own lattice, with both faces ended alike. What changes is the ending."], "method": "Plane-wave PAW DFT in VASP 6.6.1, with static nuclei and a 600 eV cutoff, on a neutral periodic film of Zr8Hf8O32 with 14 Å of vacuum and a dipole correction. It was cut from the crystal's r²SCAN+rVV10 structure (indexed on a cell of 5.249, 5.038 and 5.061 Å at 90.0°, 90.0° and 90.0°), with a face of 5.038 × 5.249 Å at 90.0°. Hf and Zr fill alternate planes, which cross the film. Energies are on a 2×2 k-mesh that is shifted off Γ. Levels are on a 2×2 one with Γ, which can miss a band's edge, and so are HSE06's energies, as differences from r²SCAN+rVV10's. One-shot HSE06 is HSE06's energy and levels on r²SCAN+rVV10's orbitals, without self-consistency. There is no vibrational energy, substrate or electrode. The learned potential PET-MAD, with an electrostatic term of ours, relaxed 324 arrangements of a face on 1 cut between the layers of cations, with the inside held, and then 51 whole films. It also relaxed 3 starts made from the forms that like films take at another thickness or strain, in a smaller cell or in a like compound, or from its own with Hf and Zr exchanged. This film comes from such a start. With steps from PET-MAD, r²SCAN+rVV10 relaxed 7 structures, and this is the lowest. The others ended +0.53, +0.77, +0.88, +1.10, +1.10 and +1.10 eV from it. One that only DFT keeps may have little or no barrier against leaving its phase. No larger cell was searched, and no other phase unless this film or a like one fell into it. Every atom was free, with no symmetry. The other functionals' values are single points on that structure and on its crystal's. By our own marks, a film keeps its phase if at most a twentieth of its middle layers' bonds break, as few are new, and as vectors they lie within 0.35 Å of the crystal's on average. A bond that moves by over 1.2 Å counts as broken.", "known_errors": ["r²SCAN+rVV10's bare surface energies, as means over Wulff shapes, against 17 measured on oxides, nearly all by calorimetry on powders: 28% off on average (our mark is 25%), and 7 are too large in size; the changes between them are 79% off (mark 50%), and 37 of 49 go the right way. This missed our marks. The measurements disagree too: monoclinic ZrO2 has 3.45 J/m² by its heat of solution (Radha et al., 2009), and 1.93 by that of adsorbing water (Drazin and Castro, 2015).", "r²SCAN+rVV10's shifts of the outer atoms, against 18 from diffraction on TiO2, Al2O3, MgO and ZnO: 64% off on average (our mark is 40%), and 12 are too large in size; 16 of 18 have the right sign. This missed our marks.", "The crystals' ionisation energies in HSE06, one-shot or self-consistent, against 9 from photoemission on oxides and GaN: 7% off on average (our mark is 10%), and 3 are too large in size; the changes between them are 71% off (mark 50%), and 24 of 27 go the right way. This missed our marks.", "A search with twice the effort, from another seed, found a lower form, by over 0.02 J/m², in 0 of 40 bare films that keep their phase. The largest gain was 0.00 J/m², or 0% of their mean surface energy.", "The records give the forms so found, but a film with no such start may have missed as much.", "In PBEsol, Quantum ESPRESSO's energies for each area differ from VASP's by 1.1% on average, in 82 of our bare films.", "On average over the 306 of our bare Hf0.5Zr0.5O2 films that had both, one-shot HSE06 differs from self-consistent HSE06 by 0.2% in the energy for each area, +0.05 eV (+0.6%) in the ionisation energy and +0.13 eV (+2.4%) in the gap."], "doubts": ["Some of these results are doubtful; see the notes after them."], "thickness_at_the_crystal's_density_nm": 2.02, "r²SCAN+rVV10_phase": "Of the 70 bonds that its middle has as cut, it has broken 10, and it has made 5 new. As vectors they lie 0.55 Å from the crystal's. The coordination there is 6.7. So it has left its phase, as it was cut. Of the compound's crystals that we calculated, each turned and strained to fit, the nearest to its middle is monoclinic (P2₁/c), with the atoms a root-mean-square 0.06 Å off, and the next is non-polar orthorhombic (Pbcn), at 0.40 Å.", "energies": {"about": "The film's energy over that of its crystal, for the area of its two faces, so it's their mean.", "excess_energy_J_per_m2": {"r²SCAN+rVV10": 1.791, "r²SCAN": 1.463, "PBEsol": 1.393, "LDA": 1.721, "one-shot HSE06": 1.273, "HSE06": 1.268, "spread_as_percent_of_the_main_value": 29}, "the_compound's_usual_phase": "monoclinic (P2₁/c)", "the_film's_energy_over_that_phase's_crystal_meV_per_cation": {"r²SCAN+rVV10": 408.8, "r²SCAN": 357.2, "PBEsol": 343.2, "LDA": 398.9, "one-shot HSE06": 329.4, "HSE06": 328.8}, "its_own_crystal's_part_of_that_meV_per_cation": {"r²SCAN+rVV10": 39.3, "r²SCAN": 55.3, "PBEsol": 55.8, "LDA": 43.9, "one-shot HSE06": 66.7, "HSE06": 67.1}}, "r²SCAN+rVV10_stress": {"about": "The film's stress beyond its crystal's, as the mean of its two faces. It's positive where a face would shrink, and x is along the cell's first axis.", "excess_stress_N_per_m": {"xx": -0.01, "yy": 4.62, "xy": -5.1}}, "r²SCAN+rVV10_polarisation": {"the_crystal's_bound_charge_by_formal_charges": "0.91 e on each face of the cell (55 μC/cm²), positive on the bottom"}, "levels_eV": {"the_top's_vacuum_over_the_bottom's": {"r²SCAN+rVV10": 0.0, "r²SCAN": 0.0, "PBEsol": 0.0, "LDA": 0.0, "HSE06": 0.0}, "about_the_edges": "Against the vacuum beside each face. The film's own edges are its last filled and first empty levels, wherever in the film they lie.", "the_film's_own_edges": {"r²SCAN+rVV10": {"top": {"ionisation_energy": 7.42, "electron_affinity": 3.36}, "bottom": {"ionisation_energy": 7.42, "electron_affinity": 3.36}, "gap": 4.06}, "one-shot HSE06": {"top": {"ionisation_energy": 8.18, "electron_affinity": 2.91}, "bottom": {"ionisation_energy": 8.18, "electron_affinity": 2.91}, "gap": 5.27}, "HSE06": {"top": {"ionisation_energy": 8.12, "electron_affinity": 2.98}, "bottom": {"ionisation_energy": 8.12, "electron_affinity": 2.98}, "gap": 5.14}}}, "r²SCAN+rVV10_structure": {"about": "Coordinations are Hoppe's effective ones, with their weighted bond lengths. An anion's charge is Bader's, with its hydrogens'. A face's anions are those down to 1.2 Å under its outer layer of cations.", "space_group_within_0.05_A": "P-1", "its_cut_leaves_two_like_faces": false, "the_crystal": {"coordination": 6.8, "bond_A": 2.139, "bader_charge_e": 2.67, "anions": ["4 O on 3 cations at 2.11 Å, -1.33 e", "4 O on 4 cations at 2.18 Å, -1.34 e"]}, "layers_of_cations_from_the_top": {"coordination": [4.9, 6.3, 6.6, 6.7, 6.7, 6.6, 6.3, 4.9], "bond_A": [2.058, 2.122, 2.129, 2.131, 2.131, 2.129, 2.122, 2.058], "bader_charge_e": [2.59, 2.66, 2.66, 2.66, 2.66, 2.66, 2.66, 2.59]}, "spacings_between_them_A": [2.654, 2.625, 2.625, 2.609, 2.625, 2.625, 2.654], "their_changes_from_the_crystal's_percent": [4.9, 3.7, 3.8, 3.1, 3.8, 3.7, 4.9], "each_face's_anions_and_any_foreign_ones_inside": {"top": ["2 O on 2 cations at 2.03 Å, -1.28 e", "1 O on 3 cations at 2.05 Å, -1.28 e", "1 O on 4 cations at 2.24 Å, -1.37 e"], "bottom": ["2 O on 2 cations at 2.03 Å, -1.28 e", "1 O on 3 cations at 2.05 Å, -1.28 e", "1 O on 4 cations at 2.24 Å, -1.37 e"]}, "cell_A": [[5.038, 0.0, 0.0], [-0.002, 5.249, 0.0], [0.0, 0.0, 34.5]], "fractional_positions": {"O": "0.2176 0.2971 0.7972; 0.7639 0.8151 0.7864; 0.6989 0.3066 0.7488; 0.3060 0.7549 0.7368; 0.2314 0.2338 0.7224; 0.8542 0.6780 0.7061; 0.7528 0.1769 0.6740; 0.3897 0.7526 0.6569; 0.2937 0.2631 0.6478; 0.9347 0.8375 0.6285; 0.8232 0.3374 0.5994; 0.4713 0.7622 0.5797; 0.3701 0.2395 0.5724; 0.0211 0.6632 0.5515; 0.9030 0.1602 0.5240; 0.5507 0.7441 0.5034; 0.4498 0.2563 0.4966; 0.0976 0.8402 0.4760; 0.9794 0.3373 0.4485; 0.6304 0.7609 0.4276; 0.5292 0.2382 0.4203; 0.1773 0.6630 0.4006; 0.0657 0.1629 0.3715; 0.7067 0.7372 0.3522; 0.6106 0.2478 0.3431; 0.2475 0.8235 0.3260; 0.1461 0.3223 0.2939; 0.7688 0.7666 0.2776; 0.6943 0.2455 0.2632; 0.3013 0.6938 0.2512; 0.2363 0.1853 0.2136; 0.7826 0.7033 0.2028", "Hf": "0.4551 0.0545 0.7698; 0.0807 0.9608 0.6845; 0.5951 0.0469 0.6198; 0.2457 0.9592 0.5319; 0.7549 0.0412 0.4681; 0.4054 0.9535 0.3802; 0.9197 0.0395 0.3155; 0.5452 0.9459 0.2302", "Zr": "0.9955 0.5417 0.7640; 0.5212 0.4610 0.6955; 0.1624 0.5459 0.6081; 0.6785 0.4571 0.5437; 0.3221 0.5433 0.4563; 0.8381 0.4545 0.3919; 0.4791 0.5393 0.3045; 0.0047 0.4587 0.2360"}}, "notes_on_the_results": {"doubts": ["This film has left the phase that it was cut from, so its values are those of the lowest form that was found, and its energy for each area isn't that phase's surface energy. "]}, "run_times": ["a crystal's r²SCAN+rVV10 relaxation in VASP, with steps from PET-MAD, 6 runs (12 to 24 atoms): 219 to 776 s each on 16 vCPUs (AMD EPYC, Intel Xeon).", "a search of the faces with the learned potential PET-MAD, 2 runs (48 atoms): 318 to 536 s each on 16 vCPUs (AMD EPYC, Intel Xeon).", "a film's r²SCAN+rVV10 relaxation in VASP, with steps from PET-MAD, 14 runs (48 atoms): 486 to 4,721 s each on 16 vCPUs (AMD EPYC, Intel Xeon).", "relaxations with the learned potential PET-MAD (48 atoms): 77 s on 8 vCPUs (AMD EPYC).", "a film's single points in VASP, in r²SCAN+rVV10, r²SCAN, PBEsol and the LDA, with Bader's charges by critic2 (48 atoms): 1,543 s on 16 vCPUs (AMD EPYC).", "a film's one-shot HSE06 single point in VASP, after one in r²SCAN+rVV10 (48 atoms): 874 s on 16 vCPUs (Intel Xeon).", "a film's HSE06 single point in VASP, after one in r²SCAN+rVV10 (48 atoms): 4,825 s on 32 vCPUs (Intel Xeon).", "a crystal's single points in VASP, in r²SCAN+rVV10, r²SCAN, PBEsol and the LDA, with Bader's charges by critic2 (12 atoms): 192 s on 8 vCPUs (AMD EPYC).", "a crystal's one-shot HSE06 single point in VASP, after one in r²SCAN+rVV10, 3 runs (12 atoms): 125 to 210 s each on 8 vCPUs (AMD EPYC).", "a crystal's HSE06 single point in VASP, after one in r²SCAN+rVV10 (12 atoms): 576 s on 16 vCPUs (Intel Xeon).", "a crystal's single points in VASP, in r²SCAN+rVV10, r²SCAN, PBEsol and the LDA, with Bader's charges by critic2, 2 runs (12 atoms): 215 to 322 s each on 16 vCPUs (AMD EPYC).", "a crystal's HSE06 single point in VASP, after one in r²SCAN+rVV10, 2 runs (12 atoms): 929 to 1,308 s each on 32 vCPUs (AMD EPYC)."]}